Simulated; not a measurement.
{"material": "amorphous SiO₂/largely crystalline HfO₂ with an oxide layer of 75% Nb and 25% Mo", "family": "dipole layers between amorphous silica and largely crystalline hafnia", "design": {"dopant": "Mo", "codopant": "Nb", "share": 75}, "added_cations_1e14_per_cm2": {"Mo": 1.81, "Nb": 5.44}, "method": "Learned potentials made this structure. NEP89 quenched the two films, and PET-MAD relaxed them, and then, with every mass set to 25 u, melted the middle of the stack at 5000 K, held it at 3200 K for 4.5 ps, cooled it to 1400 K in 9 ps and then to 100 K, and relaxed it. r²SCAN at 500 eV (PAW, Γ point, dipole correction) then relaxed it for up to 12 steps, towards 0.12 eV/Å. Atoms tagged 0 stayed where the potentials put them, and those tagged 2 moved as one body. The undoped stacks' and crystalline oxides' values were calculated beforehand in the DFT code, with the same PAW files. A threshold shift is the vacuum step of a blank, which is the same stack with a layer of HfO₂, less this stack's.", "check_against_measurements": "This method missed its check: for six elements, differences between mean shifts were 0.32 V off, where 0.25 was allowed and predicting no change gives 0.44. That supports a large change's direction, and not its size. The other quantities are unchecked. No measured shift was compared for Mo. No measured shift was compared for Nb.", "limits": "There is no silicon channel, gate metal or fixed charge, and the layer was put at the interface by hand. The potentials have no explicit long-range electrostatics. PET-MAD's energies favour large dipoles more than r²SCAN's do, so it probably exaggerates differences between layers. The slab's free faces can set its gap. The melt's height is fixed by an assumed volume for each oxide, which the added thickness mostly repeats.", "note": "This is one small glass. Its step scatters from glass to glass by 0.6 to 1.2 V, depending on the layer, so only the mean of many is a prediction. A state's shares are as the DFT code divides it among the atoms, and another division would give other shares.", "zero_of_the_shifts": "The blank only adds HfO₂ to HfO₂, which should shift nothing, yet its vacuum step lies 0.26 ± 0.05 V from that of the stack with no layer, for an unknown cause. So the zero of these shifts is unsure by about that much, and those from the blank were mostly more negative than the measured ones. This layer's mean shift is negative from the blank and positive from the stack with no layer, so the calculation doesn't show which way it moves a threshold.", "threshold_shift_of_all_cells_V": {"mean": -0.178, "standard_error": 0.065, "cells": 124, "mean_from_the_stack_with_no_layer": 0.084}, "r2SCAN": {"vacuum_step_hafnia_less_silica_eV": -1.099, "slab_gap_eV": 2.374, "highest_filled_state_shares": {"O": 0.95, "Si": 0.0, "Hf": 0.05, "Nb": 0.0, "Mo": 0.0}, "lowest_empty_state_shares": {"O": 0.39, "Si": 0.0, "Hf": 0.01, "Nb": 0.06, "Mo": 0.55}, "threshold_shift_V": 0.133, "largest_force_left_eV_per_angstrom": 0.098, "dopants": {"Mo": {"effective_coordination_number": 3.83, "oxygen_bond_angstrom": 1.796, "share_of_its_oxygens_on_Si": 0.11, "share_of_its_oxygens_on_Hf": 0.44}, "Nb": {"effective_coordination_number": 4.76, "oxygen_bond_angstrom": 1.931, "share_of_its_oxygens_on_Si": 0.28, "share_of_its_oxygens_on_Hf": 0.4}}, "Si_O_Si_bridges": 43, "oxygens_on_one_Si": 10, "O_O_bonds": 0}, "HSE06_on_that_structure": {"vacuum_step_hafnia_less_silica_eV": -1.165, "slab_gap_eV": 3.421}, "structure_from_the_learned_potentials": {"cell_angstrom": [10.5, 10.5, 30.0], "elements": "O Si Si Si O O O Si O O O O O O O Si O O Si Si O O Si O O Si O O Si O Si O Si O Si O O O Si O O O O O Si Si O O O Si O O O O Si O O Si O O O O O Si O Si O Si Si Si O O O O Hf O O O Hf Hf O Hf O Hf Hf O O Hf O O O O Hf O O O O Hf Hf O O O Hf O O Hf O O O O Hf O Hf Hf O O Hf Hf Hf O O O O O O O O O Hf O O Hf Hf Hf Hf O O O O Hf O O O O O Nb O O Mo Nb Nb Nb O Nb O O O O O Nb O O O O O O O O Mo O O O O", "tags": "00010101100101010011101101110001011110000001000010010101011110101100010112121211111222221212111212222222112122211212121121221211112122121122211111111111111111111111111111111", "positions_angstrom": [[7.743, 0.365, 5.582], [9.655, 6.299, 8.201], [7.18, 1.645, 6.458], [9.045, 6.927, 11.288], [1.966, 5.513, 5.785], [2.7, 3.899, 9.712], [10.245, 7.582, 7.416], [2.596, 9.259, 10.293], [0.726, 2.488, 10.82], [6.762, 8.245, 5.388], [7.498, 1.3, 8.036], [1.818, 0.041, 10.909], [8.402, 5.485, 7.551], [1.316, 8.817, 13.217], [0.429, 5.288, 8.123], [6.689, 0.336, 15.943], [3.124, 0.401, 6.809], [3.268, 7.054, 7.547], [0.656, 5.544, 12.837], [1.984, 3.484, 11.078], [5.348, 4.284, 13.156], [9.973, 4.476, 5.831], [4.02, 7.481, 10.853], [4.591, 6.929, 12.255], [5.882, 6.712, 7.376], [8.471, 4.469, 12.934], [8.594, 8.468, 11.556], [7.242, 10.124, 10.128], [1.796, 0.036, 7.679], [5.55, 1.588, 6.258], [4.544, 6.226, 8.134], [2.375, 7.67, 10.736], [3.195, 3.532, 8.225], [9.196, 6.692, 9.697], [7.122, 1.622, 13.177], [7.951, 0.396, 12.506], [7.826, 3.017, 12.694], [1.057, 1.199, 8.573], [6.973, 10.341, 8.584], [4.412, 6.795, 5.249], [4.245, 4.676, 7.751], [9.366, 8.758, 5.397], [4.045, 2.17, 8.334], [1.778, 4.868, 11.885], [7.913, 9.271, 5.977], [8.308, 4.665, 6.154], [7.144, 5.593, 5.35], [2.264, 9.379, 8.724], [3.0, 2.616, 12.021], [2.872, 6.86, 5.969], [5.365, 10.351, 8.226], [4.666, 6.528, 9.715], [7.734, 9.245, 7.626], [4.219, 9.114, 10.629], [6.051, 6.814, 5.764], [9.755, 0.261, 10.521], [7.751, 3.126, 6.128], [8.446, 10.053, 11.207], [2.787, 9.732, 15.335], [8.747, 8.846, 18.472], [10.454, 6.743, 12.031], [1.903, 3.441, 7.213], [8.081, 5.728, 11.948], [0.908, 4.65, 6.69], [10.077, 4.332, 12.98], [3.51, 0.524, 15.982], [0.64, 10.018, 6.708], [0.274, 8.526, 6.217], [4.538, 0.976, 7.376], [0.681, 0.986, 10.188], [1.712, 7.989, 5.579], [5.944, 2.505, 19.133], [5.102, 0.144, 16.216], [2.203, 5.884, 22.93], [9.936, 2.363, 20.57], [10.176, 2.389, 22.723], [7.228, 4.564, 17.218], [2.204, 9.385, 22.933], [4.603, 2.412, 20.67], [4.554, 5.849, 20.682], [2.523, 0.942, 17.203], [9.845, 5.974, 20.613], [5.869, 5.748, 19.113], [3.67, 9.383, 24.33], [6.334, 0.64, 23.228], [7.45, 2.392, 22.931], [4.922, 5.89, 22.746], [6.334, 7.638, 23.229], [3.161, 2.436, 19.237], [4.965, 0.637, 24.703], [1.695, 3.942, 17.205], [7.78, 4.14, 24.747], [10.029, 9.38, 20.559], [6.06, 4.156, 21.111], [3.518, 7.639, 20.85], [7.447, 9.39, 22.934], [8.818, 4.193, 20.871], [3.67, 2.383, 24.33], [8.927, 2.389, 24.311], [10.219, 7.639, 24.678], [7.778, 0.641, 24.746], [10.175, 5.888, 22.723], [3.669, 5.884, 24.328], [4.922, 9.389, 22.747], [8.739, 7.789, 20.768], [2.205, 0.554, 19.259], [2.522, 7.633, 24.747], [0.833, 0.655, 21.006], [2.522, 4.134, 24.746], [4.965, 7.635, 24.704], [1.09, 0.634, 23.211], [6.376, 9.465, 19.484], [2.076, 7.595, 19.307], [1.09, 4.134, 23.208], [3.555, 0.568, 20.813], [2.521, 0.633, 24.751], [7.313, 4.142, 19.471], [8.927, 5.888, 24.311], [2.053, 4.144, 19.391], [8.15, 4.857, 14.506], [10.22, 4.135, 24.679], [10.097, 0.548, 16.89], [10.217, 0.638, 24.679], [4.965, 4.137, 24.705], [6.068, 7.508, 21.004], [4.923, 2.39, 22.748], [6.036, 0.79, 21.112], [7.623, 9.533, 15.505], [4.672, 9.378, 20.617], [0.854, 9.364, 19.044], [2.204, 2.382, 22.933], [5.748, 5.989, 17.0], [1.089, 7.635, 23.209], [8.926, 9.388, 24.311], [7.192, 0.883, 19.354], [7.449, 5.889, 22.932], [0.818, 3.991, 21.011], [3.212, 4.462, 14.332], [7.78, 7.638, 24.745], [6.334, 4.139, 23.229], [10.175, 9.388, 22.723], [3.489, 4.161, 20.974], [0.829, 7.666, 21.041], [8.473, 2.501, 19.137], [8.272, 6.915, 16.343], [2.18, 5.445, 16.05], [3.192, 5.841, 19.129], [3.284, 7.065, 14.739], [8.714, 5.269, 16.18], [1.678, 8.296, 14.792], [9.094, 9.44, 16.716], [4.147, 2.832, 13.448], [0.977, 2.293, 15.213], [7.18, 7.611, 19.371], [9.47, 3.225, 16.707], [5.915, 6.341, 14.998], [3.665, 1.763, 14.917], [8.355, 5.99, 19.122], [3.374, 9.304, 18.996], [4.552, 5.93, 13.858], [3.989, 5.224, 16.656], [8.808, 0.503, 20.559], [0.674, 2.245, 18.892], [7.433, 0.598, 17.353], [1.961, 6.998, 16.98], [7.054, 1.459, 14.808], [10.417, 5.453, 16.272], [1.113, 6.136, 14.285], [0.411, 2.266, 16.802], [6.27, 7.748, 17.708], [0.698, 5.896, 19.19], [5.548, 1.68, 12.779], [10.452, 8.599, 15.775]]}, "structure_after_r2SCAN": {"cell_angstrom": [10.5, 10.5, 30.0], "elements": "O Si Si Si O O O Si O O O O O O O Si O O Si Si O O Si O O Si O O Si O Si O Si O Si O O O Si O O O O O Si Si O O O Si O O O O Si O O Si O O O O O Si O Si O Si Si Si O O O O Hf O O O Hf Hf O Hf O Hf Hf O O Hf O O O O Hf O O O O Hf Hf O O O Hf O O Hf O O O O Hf O Hf Hf O O Hf Hf Hf O O O O O O O O O Hf O O Hf Hf Hf Hf O O O O Hf O O O O O Nb O O Mo Nb Nb Nb O Nb O O O O O Nb O O O O O O O O Mo O O O O", "tags": "00010101100101010011101101110001011110000001000010010101011110101100010112121211111222221212111212222222112122211212121121221211112122121122211111111111111111111111111111111", "positions_angstrom": [[7.743, 0.365, 5.582], [9.655, 6.299, 8.201], [7.18, 1.645, 6.458], [9.171, 6.967, 11.299], [1.966, 5.513, 5.785], [2.734, 3.913, 9.706], [10.245, 7.582, 7.416], [2.671, 9.297, 10.281], [0.839, 2.512, 10.876], [6.762, 8.245, 5.388], [7.498, 1.3, 8.036], [1.929, 0.1, 10.89], [8.402, 5.485, 7.551], [1.573, 9.007, 13.168], [0.429, 5.288, 8.123], [6.986, 0.441, 15.926], [3.124, 0.401, 6.809], [3.268, 7.054, 7.547], [0.868, 5.687, 12.82], [2.1, 3.52, 11.115], [5.628, 4.417, 13.188], [9.973, 4.476, 5.831], [4.117, 7.536, 10.836], [4.778, 7.032, 12.213], [5.882, 6.712, 7.376], [8.697, 4.503, 12.963], [8.698, 8.5, 11.542], [7.309, 10.131, 10.116], [1.796, 0.036, 7.679], [5.55, 1.588, 6.258], [4.544, 6.226, 8.134], [2.472, 7.721, 10.771], [3.195, 3.532, 8.225], [9.24, 6.688, 9.707], [7.32, 1.704, 13.135], [8.055, 0.419, 12.48], [8.115, 3.042, 12.632], [1.057, 1.199, 8.573], [6.973, 10.341, 8.584], [4.412, 6.795, 5.249], [4.245, 4.676, 7.751], [9.366, 8.758, 5.397], [4.045, 2.17, 8.334], [1.934, 4.944, 11.858], [7.913, 9.271, 5.977], [8.308, 4.665, 6.154], [7.144, 5.593, 5.35], [2.264, 9.379, 8.724], [3.174, 2.712, 12.04], [2.872, 6.86, 5.969], [5.365, 10.351, 8.226], [4.695, 6.534, 9.706], [7.734, 9.245, 7.626], [4.305, 9.159, 10.556], [6.051, 6.814, 5.764], [9.84, 0.287, 10.517], [7.751, 3.126, 6.128], [8.528, 10.076, 11.182], [3.072, 9.896, 15.31], [9.122, 8.967, 18.369], [10.612, 6.839, 11.991], [1.903, 3.441, 7.213], [8.263, 5.768, 12.014], [0.908, 4.65, 6.69], [10.308, 4.47, 13.055], [3.828, 0.664, 15.956], [0.64, 10.018, 6.708], [0.274, 8.526, 6.217], [4.538, 0.976, 7.376], [0.759, 1.025, 10.204], [1.712, 7.989, 5.579], [6.335, 2.64, 19.098], [5.402, 0.258, 16.25], [2.587, 6.039, 22.883], [10.325, 2.521, 20.529], [10.56, 2.544, 22.676], [7.585, 4.58, 17.222], [2.588, 9.539, 22.886], [4.994, 2.567, 20.626], [4.953, 6.004, 20.615], [2.816, 1.144, 17.152], [10.239, 6.12, 20.558], [6.283, 5.936, 19.036], [4.054, 9.538, 24.283], [6.718, 0.795, 23.181], [7.833, 2.546, 22.884], [5.306, 6.044, 22.699], [6.718, 7.793, 23.182], [3.565, 2.576, 19.188], [5.349, 0.792, 24.656], [2.131, 4.084, 17.139], [8.164, 4.295, 24.7], [10.425, 9.521, 20.532], [6.437, 4.323, 21.055], [3.914, 7.799, 20.778], [7.831, 9.545, 22.886], [9.204, 4.351, 20.82], [4.054, 2.538, 24.283], [9.31, 2.543, 24.264], [10.603, 7.794, 24.631], [8.162, 0.796, 24.699], [10.559, 6.042, 22.676], [4.053, 6.038, 24.281], [5.305, 9.544, 22.7], [9.127, 7.948, 20.698], [2.584, 0.716, 19.263], [2.906, 7.788, 24.7], [1.23, 0.809, 20.968], [2.906, 4.288, 24.699], [5.349, 7.79, 24.656], [1.474, 0.788, 23.164], [6.781, 9.606, 19.46], [2.472, 7.749, 19.25], [1.474, 4.288, 23.161], [3.942, 0.724, 20.795], [2.905, 0.788, 24.704], [7.696, 4.285, 19.421], [9.31, 6.042, 24.264], [2.454, 4.294, 19.358], [8.339, 4.751, 14.551], [10.604, 4.29, 24.632], [10.504, 0.721, 16.86], [10.601, 0.793, 24.632], [5.349, 4.292, 24.658], [6.46, 7.647, 20.957], [5.306, 2.545, 22.7], [6.427, 0.941, 21.064], [7.921, 9.64, 15.498], [5.064, 9.541, 20.569], [1.24, 9.514, 19.008], [2.588, 2.537, 22.886], [6.263, 6.179, 16.873], [1.473, 7.789, 23.162], [9.31, 9.543, 24.264], [7.586, 1.029, 19.318], [7.833, 6.044, 22.884], [1.204, 4.154, 20.97], [3.464, 4.616, 14.294], [8.164, 7.793, 24.698], [6.718, 4.294, 23.182], [10.559, 9.543, 22.676], [3.874, 4.321, 20.916], [1.221, 7.807, 20.989], [8.86, 2.639, 19.119], [8.474, 6.809, 16.283], [2.558, 5.64, 16.008], [3.596, 5.99, 19.059], [3.568, 7.244, 14.697], [9.085, 5.198, 16.153], [1.952, 8.461, 14.728], [9.442, 9.657, 16.674], [4.372, 2.995, 13.432], [1.344, 2.441, 15.136], [7.556, 7.74, 19.316], [9.928, 3.355, 16.77], [6.278, 6.594, 14.854], [4.016, 1.918, 14.921], [8.756, 6.137, 19.064], [3.767, 9.493, 18.946], [4.855, 6.092, 13.849], [4.434, 5.508, 16.497], [9.211, 0.634, 20.501], [1.079, 2.416, 18.875], [7.794, 0.752, 17.297], [2.302, 7.167, 16.96], [7.29, 1.552, 14.764], [10.772, 5.548, 16.14], [1.417, 6.341, 14.199], [0.902, 2.396, 16.761], [6.658, 7.931, 17.646], [1.096, 6.031, 19.141], [5.758, 1.844, 12.731], [10.733, 8.722, 15.729]]}, "run_times": ["melt and quench of 2 cells with the learned potential PET-MAD, 64 runs (173 atoms): 2,499 to 8,274 s each on 4 vCPUs (AMD EPYC, Intel Xeon).", "r²SCAN relaxation, 127 runs (173 atoms): 129 to 1,338 s each on 16 vCPUs (AMD EPYC, Intel Xeon).", "HSE06 single point, 4 runs (173 atoms): 445 to 1,099 s each on 16 vCPUs (AMD EPYC, Intel Xeon)."]}